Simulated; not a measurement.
{"title": "GeH₄(g) + Cl* → H* + GeH₃Cl(g), at a surface Si atom on Cl-covered Si(001)-2×1, strained by −3.0% in its plane", "sort": "exchange with a surface group", "process": "epitaxy on Si from the vapour, or its doping, pretreatment or contamination", "equation": "GeH₄(g) + Cl* → H* + GeH₃Cl(g)", "surface": "Cl-covered Si(001)-2×1, strained by −3.0% in its plane: rows of dimers, eight to a cell. Each dangling bond bears Cl. The site is a surface Si atom. In the equation, * marks a group on the surface.", "molecules": ["germane"], "series": [{"series": "exchange with a surface group, as the strain changes (reaction: GeH₄(g) + Cl* → H* + GeH₃Cl(g); crystal: Si; face: (001)-2×1; cover of the other sites: Cl; at a surface Si atom)", "what_changes": "the strain", "here": "strained by −3.0% in its plane"}, {"series": "exchange with a surface group, as the reaction changes (crystal: Si; face: (001)-2×1; cover of the other sites: Cl; strain: strained by −3.0% in its plane; at a surface Si atom)", "what_changes": "the reaction", "here": "GeH₄(g) + Cl* → H* + GeH₃Cl(g)"}], "method": {"slab": "The slab has 7 atomic layers, and was built, before its strain, at the bulk's r²SCAN+rVV10 lattice constants. Its lowest two layers are held, as is the underside's ending of H. The top's reconstruction and cover were chosen, and weren't tested against others. For this record DFT relaxed all but the 64 held atoms of the slab's 160 (Si₁₁₂H₃₂Cl₁₆), in a periodic cell of 14.91 by 14.91 Å at 90° (2.22 nm²) that is 27.5 Å high.", "dft": "Plane-wave PAW DFT in our DFT code, with a cutoff of 510 eV (around which the plane waves fade out), the single k-point (0.25, 0.25), Gaussian smearing of 0.02 eV and a dipole correction. Each gas is one molecule in a box, at the same cutoff. Structures were converged on r²SCAN+rVV10's own forces, to 0.03 eV/Å unless a doubt says otherwise, by our optimiser, in which a learned potential only chooses the next point. Each energy is then a single point with a search for lower electronic states, magnetic ones included. The values in HSE06-D3(BJ), rev-vdW-DF2, RPBE and ωB97M-V are such single points on r²SCAN+rVV10's structures, and not those methods' own minima or saddles. RPBE has no dispersion term, so can put a state that dispersion binds, as it does a large adsorbed molecule, far too high.", "search": "Paths were searched with the potential PET-MAD (PET-MAD-S 1.6, learned from r²SCAN without spin), with D3(BJ) added. From 1 choice of reacting atoms it relaxed 112 poses with the bonds half made, tried to climb from 16 of them to saddles, and drove the bonds from 10 other starts, and found 11 paths, repeats included. 2 of the lowest paths were then tried in DFT. The record gives one that runs downhill from the gas if there is one, and otherwise the lowest, preferring those without side reactions. Each saddle has a negative curvature in DFT, and was followed down on both sides. A lower path, or another reaction altogether, may exist. Any barrier between the gas and the path's start wasn't searched for in DFT.", "clusters": "A value “on a cluster” is the slab's in ωB97M-V, plus the named method's less ωB97M-V's on H13ClGeSi4, which is cut from each structure around the reacting atoms, with H on its 9 cut bonds. A gas is its own cluster. Those runs are our DFT code's, all-electron and scalar-relativistic, with the functionals in x2c-TZVPPall with added diffuse functions, and with no counterpoise correction. CCSD(T) is on restricted Hartree–Fock orbitals, with a frozen core and frozen natural orbitals, in x2c-TZVPPall, and MP2 adds the step to x2c-QZVPPall with diffuse functions, without extrapolating. Whatever the cluster leaves out, such as most of a molecule's binding by dispersion, stays the hybrid's. As a test of the cut, the change from r²SCAN+rVV10 to ωB97M-V in the barrier differs by 0.11 eV between cluster and slab, or 6% of that value.", "zero_point_terms": "They are harmonic, from the vibrations of 10 atoms at and around the reacting bonds, with all the others held. Each is for r²SCAN+rVV10's own states, and needn't suit a method whose value is between others.", "warnings": "The optimiser's points go through the program's interface for dynamics, which can warn of a trajectory's energy whenever the search jumps to an unrelated structure. A real change of electronic state at a given structure shows against its single point, and is then listed as a doubt."}, "known_errors": ["This sort of step hasn't been checked against measurements. Where 17 of our saddles' energies from the gas were set against experiments, mostly for small molecules on silicon and metals, r²SCAN+rVV10 was off by 0.38 eV on average (70% of their mean size), and too low in 16. On the same structures the error was 0.30 eV (55%) in rev-vdW-DF2, 0.28 eV (51%) in RPBE.", "In 94 random steps of this kind, a second search with two to four times the tries found a path more than 0.1 eV lower, or one with no barrier, in 6, where barriers averaged 1.0 eV. Six slower ones hadn't ended, and neither search can find a mechanism that wasn't among its routes.", "On our structures, mostly of non-metals, VASP's single points repeated 133 of r²SCAN+rVV10's barriers to 0.008 eV on average (1% of their mean size), and 159 reaction energies to 0.012 eV (1%). A finer k-mesh moved such values by under 0.01 eV on average (under 1%), and by 0.17 eV at most.", "Energies are electronic ones, extrapolated to no smearing, with no zero-point, thermal or entropy terms and no spin–orbit coupling. They hold for this slab and coverage, and the slab's size wasn't varied for this case."], "doubts": ["Some of these results are doubtful; see the notes after them."], "reacting_bonds": {"site_and_mechanism": "the two bonds swap partners", "bonds_to_form": ["H162–Si11", "Ge161–Cl159"], "bonds_to_break": ["H162–Ge161", "Si11–Cl159"]}, "outcome": "One saddle was found on the path.", "values": [{"quantity": "barrier", "definition": "The energy of the saddle less that of the path's start.", "eV": {"r²SCAN+rVV10": 1.77, "CCSD(T) on a cluster": 1.92, "HSE06-D3(BJ)": 1.71, "rev-vdW-DF2": 1.64, "RPBE": 2.24, "ωB97M-V": 1.82}, "agreement": "The slab's 4 methods with dispersion span 0.18 eV, or 10% of r²SCAN+rVV10's value.", "zero_point_term_to_add_eV": {"r²SCAN+rVV10": 0.0}}, {"quantity": "saddle's energy from the gas", "definition": "The energy of the saddle less that of the reactants apart. It's negative where the saddle lies below the gas's level.", "eV": {"r²SCAN+rVV10": 1.63, "CCSD(T) on a cluster": 1.76, "HSE06-D3(BJ)": 1.52, "rev-vdW-DF2": 1.5, "RPBE": 2.32, "ωB97M-V": 1.66}, "agreement": "The slab's 4 methods with dispersion agree on the sign, and span 0.16 eV, or 10% of r²SCAN+rVV10's value. RPBE, without dispersion, has the same sign as r²SCAN+rVV10.", "zero_point_term_to_add_eV": {"r²SCAN+rVV10": 0.02}}, {"quantity": "reverse barrier", "definition": "The energy of the saddle less that of the path's end.", "eV": {"r²SCAN+rVV10": 1.16, "CCSD(T) on a cluster": 1.43, "HSE06-D3(BJ)": 1.14, "rev-vdW-DF2": 1.04, "RPBE": 1.07, "ωB97M-V": 1.37}, "agreement": "The slab's 4 methods with dispersion span 0.33 eV, or 28% of r²SCAN+rVV10's value.", "zero_point_term_to_add_eV": {"r²SCAN+rVV10": -0.05}}, {"quantity": "largest rise", "definition": "Each method's own largest rise from one state to a later one, between the reactants and the products, among the states that it calculated. In r²SCAN+rVV10 it's from the path's start to the saddle.", "eV": {"r²SCAN+rVV10": 1.77, "CCSD(T) on a cluster": 1.92, "HSE06-D3(BJ)": 1.71, "rev-vdW-DF2": 1.64, "RPBE": 2.32, "ωB97M-V": 1.82}, "agreement": "The slab's 4 methods with dispersion span 0.18 eV, or 10% of r²SCAN+rVV10's value.", "zero_point_term_to_add_eV": {"r²SCAN+rVV10": 0.0}}, {"quantity": "adsorption energy", "definition": "The energy of the path's start less that of the reactants apart. It's negative where the gas binds, before it reacts. Only places near the reacting sites were searched.", "eV": {"r²SCAN+rVV10": -0.14, "CCSD(T) on a cluster": -0.16, "HSE06-D3(BJ)": -0.19, "rev-vdW-DF2": -0.14, "RPBE": 0.07, "ωB97M-V": -0.16}, "agreement": "The slab's 4 methods with dispersion agree on the sign, and span 0.05 eV, or 36% of r²SCAN+rVV10's value. RPBE, without dispersion, has the opposite sign to r²SCAN+rVV10.", "zero_point_term_to_add_eV": {"r²SCAN+rVV10": 0.02}}, {"quantity": "reaction energy", "definition": "The energy of the products apart less that of the reactants apart. It's negative where the step releases energy. The surface after was relaxed from this path's end, and may not be in its lowest form.", "eV": {"r²SCAN+rVV10": 0.22, "CCSD(T) on a cluster": 0.21, "HSE06-D3(BJ)": 0.25, "rev-vdW-DF2": 0.2, "RPBE": -0.05, "ωB97M-V": 0.21}, "agreement": "The slab's 4 methods with dispersion agree on the sign, and span 0.05 eV, or 23% of r²SCAN+rVV10's value. RPBE, without dispersion, has the opposite sign to r²SCAN+rVV10.", "zero_point_term_to_add_eV": {"r²SCAN+rVV10": 0.03}}, {"quantity": "reaction energy before anything leaves", "definition": "The energy of the path's end less that of the reactants apart.", "eV": {"r²SCAN+rVV10": 0.47, "CCSD(T) on a cluster": 0.32, "HSE06-D3(BJ)": 0.38, "rev-vdW-DF2": 0.47, "RPBE": 1.25, "ωB97M-V": 0.29}, "agreement": "The slab's 4 methods with dispersion agree on the sign, and span 0.18 eV, or 38% of r²SCAN+rVV10's value. RPBE, without dispersion, has the same sign as r²SCAN+rVV10.", "zero_point_term_to_add_eV": {"r²SCAN+rVV10": 0.06}}, {"quantity": "desorption energy of what leaves", "definition": "The energy of the products apart less that of the path's end. It includes the surface's relaxation afterwards, and no barrier to it was searched for.", "eV": {"r²SCAN+rVV10": -0.25, "CCSD(T) on a cluster": -0.11, "HSE06-D3(BJ)": -0.14, "rev-vdW-DF2": -0.27, "RPBE": -1.29, "ωB97M-V": -0.08}, "agreement": "The slab's 4 methods with dispersion agree on the sign, and span 0.19 eV, or 76% of r²SCAN+rVV10's value. RPBE, without dispersion, has the same sign as r²SCAN+rVV10.", "zero_point_term_to_add_eV": {"r²SCAN+rVV10": -0.04}}], "rate_constants": {"about": "log₁₀ of rates in s⁻¹ over one saddle at one site, by harmonic transition-state theory. Each takes its method's energies, and r²SCAN+rVV10's quantum vibrations of the atoms that the zero-point terms cover, with those under 50 cm⁻¹ raised to that. The spread is that of the methods with dispersion. It isn't the whole error, since tunnelling, other paths, anharmonic motion and the other atoms' entropy are left out. None is given where a barrier is too low for the theory, or from a molecule that the method binds by under 3kT. They haven't been checked against measurements, and aren't rates of growth or etching.", "tables": [{"of": "From the gas over the saddle. It's for a free site and an ideal gas at 1 Torr, and holds while adsorbed molecules mostly desorb again. None is given where they would mostly fill the site.", "rates": [{"celsius": 400, "log10_per_second": {"r²SCAN+rVV10": -9.7, "CCSD(T) on a cluster": -10.6, "HSE06-D3(BJ)": -8.9, "rev-vdW-DF2": -8.7, "RPBE": -14.8, "ωB97M-V": -9.9}, "spread_in_decades": 1.9}, {"celsius": 600, "log10_per_second": {"r²SCAN+rVV10": -6.7, "CCSD(T) on a cluster": -7.4, "HSE06-D3(BJ)": -6.1, "rev-vdW-DF2": -6.0, "RPBE": -10.7, "ωB97M-V": -6.9}, "spread_in_decades": 1.4}, {"celsius": 800, "log10_per_second": {"r²SCAN+rVV10": -4.8, "CCSD(T) on a cluster": -5.4, "HSE06-D3(BJ)": -4.3, "rev-vdW-DF2": -4.2, "RPBE": -8.0, "ωB97M-V": -4.9}, "spread_in_decades": 1.2}, {"celsius": 1000, "log10_per_second": {"r²SCAN+rVV10": -3.5, "CCSD(T) on a cluster": -4.0, "HSE06-D3(BJ)": -3.0, "rev-vdW-DF2": -3.0, "RPBE": -6.2, "ωB97M-V": -3.6}, "spread_in_decades": 1.0}]}]}, "states": {"about": "All of these are r²SCAN+rVV10's, unless a key names another method. An atom's number is its place in the cell, and a bonded neighbour is any atom within about 1.3 times the sum of the covalent radii, which at a saddle can be a mere contact. Energies count from the surface before the step, with any arriving gas far away. An imaginary wavenumber is from DFT's curvature along a direction that the optimiser's model gave, so its size is a lower limit. Stiff vibrations are the harmonic ones above 1300 cm⁻¹, of the atoms around the reacting bonds alone. Bader's charges are left out where their basins were doubtful, and on a slab with covalent bonds between like atoms, where their signs can mislead. Löwdin's are on another scale, and are too positive by the electrons that their orbitals miss, as their mean shows. A slab's gap and edges are those of the whole thin slab at its k-points, surface states and underside included, so they aren't the material's own. Those points omit Γ, so they can overstate even the slab's gap, and serve only to compare states. Where a molecule has no bound empty level, its LUMO is a state of its box. The dipole is the whole cell's, and is positive where its positive end is on top.", "in_order": [{"state": "the surface before the step", "is": "a minimum", "lengths_Å": {"Si11–Cl159": 2.05}, "bonded_neighbours_Å": {"Si11": "Cl159 2.05, Si23 2.32, Si27 2.32, Si12 2.40", "Cl159": "Si11 2.05"}, "loewdin_charges_e": {"Si11": 0.37, "Cl159": -0.19, "mean of all atoms": 0.04}, "gap_eV": {"r²SCAN+rVV10": 1.55, "HSE06-D3(BJ)": 2.03}, "band_edges_from_the_vacuum_eV": {"r²SCAN+rVV10": {"highest_filled": -6.12, "lowest_empty": -4.57}, "HSE06-D3(BJ)": {"highest_filled": -6.48, "lowest_empty": -4.44}}, "dipole_e_Å": -1.08}, {"state": "the arriving gas", "is": "a molecule of GeH₄", "lengths_Å": {"H162–Ge161": 1.52}, "stiff_vibrations_per_cm": [2165, 2175, 2176, 2176], "bonded_neighbours_Å": {"Ge161": "H162 1.52, H165 1.52, H164 1.52, H163 1.52", "H162": "Ge161 1.52"}, "loewdin_charges_e": {"Ge161": 0.39, "H162": -0.04, "mean of all atoms": 0.04}, "homo_lumo_gap_eV": {"r²SCAN+rVV10": 8.5, "HSE06-D3(BJ)": 8.66}}, {"state": "the path's start", "is": "a minimum", "energy_eV": -0.14, "lengths_Å": {"H162–Si11": 4.78, "Ge161–Cl159": 3.71, "H162–Ge161": 1.52, "Si11–Cl159": 2.06}, "stiff_vibrations_per_cm": [2157, 2167, 2169, 2182], "bonded_neighbours_Å": {"Si11": "Cl159 2.06, Si23 2.32, Si27 2.32, Si12 2.40", "Cl159": "Si11 2.06", "Ge161": "H162 1.52, H165 1.52, H164 1.52, H163 1.52", "H162": "Ge161 1.52"}, "loewdin_charges_e": {"Si11": 0.37, "Cl159": -0.19, "Ge161": 0.37, "H162": -0.05, "mean of all atoms": 0.04}, "gap_eV": {"r²SCAN+rVV10": 1.55, "HSE06-D3(BJ)": 2.03}, "dipole_e_Å": -1.1}, {"state": "the saddle", "is": "a saddle", "energy_eV": 1.63, "lengths_Å": {"H162–Si11": 1.58, "Ge161–Cl159": 2.56, "H162–Ge161": 1.89, "Si11–Cl159": 2.4}, "angles_deg": {"Ge161–H162–Si11": 137, "Cl159–Si11–H162": 75, "H162–Ge161–Cl159": 67, "Si11–Cl159–Ge161": 81}, "imaginary_wavenumber_per_cm": 300, "stiff_vibrations_per_cm": [1685, 2131, 2164, 2217], "bonded_neighbours_Å": {"Si11": "H162 1.58, Si27 2.32, Si23 2.33, Si12 2.42, Cl159 2.40", "Cl159": "Si11 2.40, Ge161 2.56", "Ge161": "H165 1.51, H164 1.52, H163 1.53, H162 1.89, Cl159 2.56", "H162": "Si11 1.58, Ge161 1.89"}, "loewdin_charges_e": {"Si11": 0.32, "Cl159": -0.3, "Ge161": 0.61, "H162": -0.11, "mean of all atoms": 0.04}, "gap_eV": {"r²SCAN+rVV10": 1.54, "HSE06-D3(BJ)": 2.02}, "dipole_e_Å": -0.66}, {"state": "the path's end", "is": "a minimum", "energy_eV": 0.47, "lengths_Å": {"H162–Si11": 1.48, "Ge161–Cl159": 2.18, "H162–Ge161": 2.88, "Si11–Cl159": 3.3}, "stiff_vibrations_per_cm": [2174, 2198, 2200, 2225], "bonded_neighbours_Å": {"Si11": "H162 1.48, Si23 2.32, Si27 2.32, Si12 2.36", "Cl159": "Ge161 2.18", "Ge161": "H165 1.52, H164 1.52, H163 1.52, Cl159 2.18", "H162": "Si11 1.48"}, "loewdin_charges_e": {"Si11": 0.18, "Cl159": -0.27, "Ge161": 0.61, "H162": -0.05, "mean of all atoms": 0.04}, "gap_eV": {"r²SCAN+rVV10": 1.57, "HSE06-D3(BJ)": 2.05}, "dipole_e_Å": -0.65}, {"state": "the surface after the step", "is": "a minimum", "lengths_Å": {"H162–Si11": 1.49}, "stiff_vibrations_per_cm": [2198], "bonded_neighbours_Å": {"Si11": "H162 1.49, Si27 2.32, Si23 2.32, Si12 2.39", "H162": "Si11 1.49"}, "loewdin_charges_e": {"Si11": 0.16, "H162": -0.01, "mean of all atoms": 0.04}, "gap_eV": {"r²SCAN+rVV10": 1.56, "HSE06-D3(BJ)": 2.04}, "band_edges_from_the_vacuum_eV": {"r²SCAN+rVV10": {"highest_filled": -6.1, "lowest_empty": -4.53}, "HSE06-D3(BJ)": {"highest_filled": -6.44, "lowest_empty": -4.4}}, "dipole_e_Å": -1.03}, {"state": "the leaving gas", "is": "a molecule of GeH₃Cl", "lengths_Å": {"Ge161–Cl159": 2.15}, "stiff_vibrations_per_cm": [2167, 2183, 2184], "bonded_neighbours_Å": {"Cl159": "Ge161 2.15", "Ge161": "H164 1.52, H165 1.52, H163 1.52, Cl159 2.15"}, "loewdin_charges_e": {"Cl159": -0.29, "Ge161": 0.65, "mean of all atoms": 0.05}, "homo_lumo_gap_eV": {"r²SCAN+rVV10": 6.64, "HSE06-D3(BJ)": 7.32}}]}, "structures": {"about": "Positions in Å of the reacting groups and the atoms that hold them, with the vacuum along +z. The slab is periodic in its plane, so two bonded atoms may be printed a cell apart. The minima and saddles are r²SCAN+rVV10's.", "the path's start": "Si11 8.12 7.46 15.19; Si12 10.52 7.46 15.19; Si23 7.53 5.59 13.94; Si27 7.53 9.32 13.94; Cl159 7.40 7.45 17.11; Ge161 8.70 8.85 20.29; H162 9.57 9.52 19.25; H163 9.11 9.32 21.68; H164 7.25 9.21 20.05; H165 8.87 7.34 20.20", "the saddle": "Si11 8.10 7.47 15.22; Si12 10.52 7.45 15.15; Si23 7.56 5.61 13.93; Si27 7.56 9.31 13.91; Cl159 5.90 7.41 16.18; Ge161 7.25 7.78 18.32; H162 8.33 7.66 16.78; H163 8.44 8.64 18.72; H164 5.96 8.43 18.79; H165 7.40 6.31 18.65", "the path's end": "Si11 8.19 7.41 15.20; Si12 10.56 7.44 15.16; Si23 7.55 5.60 13.91; Si27 7.55 9.31 14.03; Cl159 5.66 8.97 16.64; Ge161 6.11 8.31 18.68; H162 7.83 7.25 16.62; H163 7.49 8.87 18.98; H164 5.01 8.92 19.53; H165 6.07 6.80 18.63"}, "notes_on_the_results": {"doubts": ["The products apart lie below the path's end, so the surface or the molecule has rearranged, and the desorption energy is no plain binding energy."]}, "run_times": ["relaxations with the learned potential PET-MAD and D3(BJ) (160 atoms): 47 s on 8 vCPUs (AMD EPYC).", "search for the step's paths with the learned potential PET-MAD and D3(BJ) (165 atoms): 2,268 s on 16 vCPUs (AMD EPYC).", "r²SCAN+rVV10 relaxation in our DFT code, with the learned potential PET-MAD choosing the steps, 3 runs (160 to 165 atoms): 51 to 87 s each on 16 vCPUs (AMD EPYC, Intel Xeon).", "r²SCAN+rVV10 single point in our DFT code, with a search for lower electronic states, 6 runs (160 to 165 atoms): 143 to 452 s each on 16 vCPUs (AMD EPYC, Intel Xeon).", "r²SCAN+rVV10 relaxation of a molecule in our DFT code, with the learned potential PET-MAD choosing the steps, 2 runs (5 atoms): 18 to 38 s each on 8 vCPUs (AMD EPYC, AMD EPYC 9755).", "r²SCAN+rVV10 single point of a molecule in our DFT code, with a search for lower electronic states, 2 runs (5 atoms): 19 to 51 s each on 8 vCPUs (AMD EPYC, AMD EPYC 9755).", "r²SCAN+rVV10 search for saddles and their ends in our DFT code, with the learned potential PET-MAD choosing the steps (165 atoms): 727 s on 16 vCPUs (AMD EPYC).", "rev-vdW-DF2 single point of a molecule in our DFT code, with a search for lower electronic states, 2 runs (5 atoms): 11 to 25 s each on 8 vCPUs (AMD EPYC, AMD EPYC 9755).", "RPBE single point of a molecule in our DFT code, with a search for lower electronic states, 2 runs (5 atoms): 6 to 11 s each on 8 vCPUs (AMD EPYC, AMD EPYC 9755).", "HSE06-D3(BJ) single point of a molecule in our DFT code, with a search for lower electronic states, 2 runs (5 atoms): 16 to 27 s each on 8 vCPUs (AMD EPYC, AMD EPYC 9755).", "ωB97M-V single point of a molecule in our DFT code, with a search for lower electronic states, 2 runs (5 atoms): 36 to 90 s each on 8 vCPUs (AMD EPYC, AMD EPYC 9755).", "rev-vdW-DF2 single point in our DFT code, with a search for lower electronic states (160 atoms): 90 s on 16 vCPUs (AMD EPYC).", "RPBE single point in our DFT code, with a search for lower electronic states (160 atoms): 55 s on 16 vCPUs (AMD EPYC).", "HSE06-D3(BJ) single point in our DFT code, with a search for lower electronic states (160 atoms): 673 s on 16 vCPUs (AMD EPYC).", "a run of our DFT code that needed more memory, 2 runs (160 atoms): 708 to 1,689 s each on 16 vCPUs (AMD EPYC, Intel Xeon).", "ωB97M-V single point in our DFT code, with a search for lower electronic states (160 atoms): 2,613 s on 32 vCPUs (AMD EPYC 9755).", "rev-vdW-DF2 single points on 4 structures in our DFT code, with a search for lower electronic states (165 atoms): 822 s on 16 vCPUs (Intel Xeon).", "RPBE single points on 4 structures in our DFT code, with a search for lower electronic states (165 atoms): 465 s on 16 vCPUs (Intel Xeon).", "HSE06-D3(BJ) single points on 4 structures in our DFT code, with a search for lower electronic states (165 atoms): 2,828 s on 16 vCPUs (AMD EPYC).", "ωB97M-V single points on 4 structures in our DFT code, with a search for lower electronic states (165 atoms): 7,468 s on 32 vCPUs (Intel Xeon).", "r²SCAN+rVV10 force constants by finite differences in our DFT code, 5 runs (160 to 165 atoms): 336 to 1,225 s each on 16 vCPUs (AMD EPYC, Intel Xeon).", "r²SCAN+rVV10 force constants by finite differences in our DFT code, 2 runs (5 atoms): 53 to 201 s each on 8 vCPUs (AMD EPYC, AMD EPYC 9755).", "single points of a molecule or a capped cluster in HSE06-D3(BJ), ωB97M-V, r²SCAN+rVV10, in a triple-zeta basis, in our DFT code, 7 runs (5 to 19 atoms): 4 to 48 s each on 8 vCPUs (AMD EPYC, Intel Xeon).", "CCSD(T) of a molecule or a capped cluster in a triple-zeta basis, with MP2 in a quadruple-zeta one, in our DFT code, 4 runs (5 to 14 atoms): 5 to 123 s each on 8 vCPUs (AMD EPYC, Intel Xeon).", "CCSD(T) of a molecule or a capped cluster in a triple-zeta basis, with MP2 in a quadruple-zeta one, in our DFT code, 3 runs (19 atoms): 68 to 108 s each on 16 vCPUs (AMD EPYC, Intel Xeon)."]}